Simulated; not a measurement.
{"formula": "LaGaF6", "space_group": "R-3m", "property": "band gap", "method": {"name": "HSE06, without phonons or spin–orbit coupling, but for the values that name the coupling", "program": "dft"}, "notes": ["Coordinates of k are in the reciprocal axes of the conventional cell."], "structure": {"cell": {"a": 6.996, "c": 6.836}, "sites": [["La", "3a", 0, 0, 0], ["Ga", "3b", 0, 0, 0.5], ["F", "18h", 0.1207, 0.8793, 0.6723]], "relaxed_in": "r²SCAN", "starting_structure": "a calculated one from the Alexandria database"}, "values": {"band_gap_eV": 8.65, "gap_type": "indirect", "valence_top_at": "Γ", "conduction_bottom_at": "zone-boundary point k = (0, 1, 0.5)", "least_direct_gap_eV": 8.71, "least_direct_gap_at": "Γ", "band_gap_with_spin_orbit_eV": 8.6}, "ground_state": {"method": "r²SCAN", "program": "dft", "energy_above_hull_meV_per_atom": 49, "band_gap_eV": 5.79, "magnetic_order": "none"}, "notes_on_the_results": {"notes": ["The gap with spin–orbit coupling is HSE06's, less the 0.05 eV that the coupling takes from the gap in r²SCAN on this structure.", "In r²SCAN the coupling makes the gap direct."], "on_the_method": {"known_error": "In our tests on 19 halides to which it gave over 6 eV, HSE06 was 2 eV narrower than the measured gap on average."}}, "run_times": {"this_property": ["HSE06 single point with band energies (8 atoms, 54 k-points, bands at 3 k-points): 10 s on 16 vCPUs (AMD EPYC).", "r²SCAN+SOC single point with band energies (8 atoms, 100 k-points, with a search for the band edges over many further k-points): 9 s on 16 vCPUs (AMD EPYC).", "Together these used 5.1 vCPU-minutes.", "Of these, the runs added for a study of the band edges with spin–orbit coupling (methods run: r²SCAN+SOC) used 2.4 vCPU-minutes.", "A calculation may also rest on runs that weren't added for it."]}}